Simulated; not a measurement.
{"formula": "Ca2GaTaO6", "space_group": "P2_1/c", "property": "electric field gradients and quadrupole couplings", "method": {"name": "r²SCAN", "program": "dft", "known_error": "In our tests on 74 crystals, 83 quadrupole couplings of various elements lay typically 10% from the measured ones, and within 25% four times in five, though small ones can be far off."}, "notes": ["The gradients are for atoms at rest. Vzz is the tensor's principal value of largest size. A coupling is the size of eQVzz/h, for the isotope's tabulated quadrupole moment Q (Stone, IAEA, INDC(NDS)-0833, 2021). A site's number counts its element's sites in the structure's order.", "Spin–orbit coupling is left out, which can move the gradients at and beside Ta. In our tests it moved some heavy elements' by next to nothing, and Bi's in Bi₂Se₃ by over half.", "The remaining notes are on the crystal's structure and ground state.", "In a wide-gap oxide of Ti, V, Nb, Ta, Mo or W, the gap in r²SCAN is typically 0 to 15% below the measured edge of absorption, by our tests."], "structure": {"cell": {"a": 5.404, "b": 5.514, "c": 9.388, "beta": 124.96}, "sites": [["Ca", "4e", 0.2383, 0.045, 0.7486], ["Ga", "2a", 0, 0, 0], ["Ta", "2d", 0.5, 0, 0.5], ["O", "4e", 0.1639, 0.2073, 0.4573], ["O", "4e", 0.2494, 0.7086, 0.4555], ["O", "4e", 0.3332, 0.023, 0.2498]], "relaxed_in": "r²SCAN", "starting_structure": "a guess, made by putting other elements into a known structure and scaling its cell"}, "values": {"sites": {"Ca": {"Vzz_1e21_V_per_m2": -2.16, "asymmetry": 0.32, "isotope": "43Ca", "quadrupole_coupling_size_MHz": 2.13, "highest_NQR_line_MHz": 0.452}, "Ga": {"Vzz_1e21_V_per_m2": -0.61, "asymmetry": 0.33, "Vzz_axis": "at 23° to its shortest bond (to O)", "isotope": "69Ga", "quadrupole_coupling_size_MHz": 2.54, "highest_NQR_line_MHz": 1.29}, "Ta": {"Vzz_1e21_V_per_m2": -3.08, "asymmetry": 0.79, "isotope": "181Ta", "quadrupole_coupling_size_MHz": 236, "highest_NQR_line_MHz": 47.1}, "O1": {"Vzz_1e21_V_per_m2": 3.7, "asymmetry": 0.49, "isotope": "17O", "quadrupole_coupling_size_MHz": 2.29, "highest_NQR_line_MHz": 0.659}, "O2": {"Vzz_1e21_V_per_m2": 3.76, "asymmetry": 0.46, "isotope": "17O", "quadrupole_coupling_size_MHz": 2.33, "highest_NQR_line_MHz": 0.672}, "O3": {"Vzz_1e21_V_per_m2": 3.96, "asymmetry": 0.19, "isotope": "17O", "quadrupole_coupling_size_MHz": 2.45, "highest_NQR_line_MHz": 0.73}}}, "ground_state": {"method": "r²SCAN", "program": "dft", "energy_above_hull_meV_per_atom": 0, "magnetic_order": "none"}, "notes_on_the_results": {"notes": ["By Löwdin's projections, Ga's p orbital along the axis of Vzz holds 0.46 electrons, and the two across it 0.45 each on average. These counts move charge from anions to cations, so they compare only between sites with like neighbours, and to about 0.03 electron. In our tests an imbalance of under 0.2 electron followed the gradient poorly."]}, "run_times": {"this_property": ["r²SCAN single point with electric field gradients (20 atoms, 200 k-points): 9 s on 16 vCPUs (AMD EPYC).", "r²SCAN single point (20 atoms, 200 k-points): 14 s on 16 vCPUs (AMD EPYC).", "Together these used 6.1 vCPU-minutes."]}}